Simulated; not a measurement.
{"subject": "Diffusion of Mo in place of Al, with one Al vacancy, along the Σ5 (310)[001] symmetric tilt boundary of CuAl2 (θ phase)", "series": ["Vacancies, alone or with a guest, diffusing along the Σ5 (310)[001] symmetric tilt boundary of CuAl2 (θ phase), in which the moving element changes", "Diffusion of Mo in place of Al, with one Al vacancy, along grain boundaries of CuAl2 (θ phase), in which the boundary changes"], "method": "Plane-wave PAW r²SCAN, at a cutoff of 450 eV, with no spin–orbit coupling, zero-point energy, tunnelling or entropy. The periodic cell has 168 sites and one defect, 9.6 Å from its images. Its size is fixed, as are the atoms at its second boundary, 13.4 Å away. The perfect crystal's cell has 96 sites, and meshes that are about as dense. A learned potential proposed the defect's forms and the hops between them, some of several atoms at once, within about 4.5 Å of the boundary. An optimiser of ours then relaxed on r²SCAN's forces the forms that might be lowest, and the forms and saddles of the lowest routes, aiming at 0.03 eV/Å, on 4 k-points and with a Gaussian smearing of 0.25 eV. It passed by those of the host's hops that the potential, corrected by the case's DFT results, put about 0.3 eV or more under their route's top. Hops in which atoms pass from site to site in a ring round the cell, or that take an antisite about half its width from the rest of the defect, were left out. Each relaxed hop was traced from end to end, in steps that move no atom by more than about 1 Å, so a short one may have no points but its ends and its top. No frequencies were calculated. Each energy is a single point on 23 k-points, with a search for lower electronic states, extrapolated from a smearing of 0.15 eV. There the program solves a few k-points and interpolates to the rest, and the search's trials take a coarser mesh. The other methods are such single points on r²SCAN's deciding structures, on 23 k-points, scaled to their own volume of CuAl2: PBEsol (360 eV, lengths × 1.0011) and RPBE (360 eV, lengths × 1.0199). Lengths, charges and moments are r²SCAN's. A route is a chain of hops that carries Mo on without end, at least partly along the named direction, and its migration barrier is its highest point over that defect's lowest form. A guest and its vacancy or extra atom travel together, within about half the cell's width, so routes on which they part are left out. Of the host's atoms only Al was sent from site to site, so forms and routes with antisites weren't sought, though any that turned up count. They could raise or lower the barrier. Each migration barrier counts from the lowest state in its own cell, so where the boundary binds the mover it can have a higher one than the crystal and still carry more.", "known_errors": "In random cases without a gap, a second search, twice as hard and on another potential, changed the easiest direction's value by 0.03 eV on average (2% of the mean value), and by over 0.1 eV in 4 of 32, and the other direction's by 0.02 eV on average (1% of the mean value), and by over 0.1 eV in 3 of 32. In tests, mostly of metals' grain boundaries, a new search in a cell of about twice the area changed the easiest direction's value by 0.15 eV on average (8% of the mean value), and by over 0.1 eV in 7 of 12, and the other direction's by 0.13 eV on average (6% of the mean value), and by over 0.1 eV in 3 of 11. One ordered boundary or interface at 0 K isn't a real one, which is more disordered and has many routes. ", "lab_check": "Too few measurements could be compared to pass or fail our migration barriers in conducting compounds. The mean error of r²SCAN was 1.56 eV for 3 loosely measured activation energies of guests in films of TiN (205% of their size, with all of ours too high). Such measurements disagree widely, and a film may have open gaps between its grains.", "clean_boundary": {"method": "r²SCAN", "crystal": "θ phase", "sigma": 5, "disorientation_deg": 36.87, "energy_J_m2": 0.273, "excess_volume_A": 0.07, "work_of_separation_J_m2": 2.49, "roomiest_hole_radius_A": 1.96, "roomiest_hole_radius_in_the_bulk_A": 1.85, "repeat_in_coincidence_cells": 1, "found_by": "A search of 829 trials on interatomic potentials, ranked by the learned PET-MAD, varied the grains' slide, the boundary's number of atoms and its repeat, at the crystal's composition. r²SCAN relaxed the lowest candidates, and this is the lowest of those that ended soundly, or the simplest that ties with it."}, "doubts": ["Some of these results are doubtful; see the notes after them."], "in_the_perfect_crystal": [{"defect": "Mo in place of Al, with one Al vacancy", "searched": {"PET-MAD": {"starts": 122, "forms": 26, "paths": 50}, "r²SCAN": {"forms": 2, "paths": 1}}, "forms": [{"form": "A", "Mo": {"neighbours_A": {"Al": [2.78, 2.78, 2.78, 2.78, 2.87, 2.88, 3.39, 3.42], "Cu": [3.08, 3.08, 3.09, 3.09, 3.28, 3.29, 3.29, 3.29]}, "next_atom_beyond_those_A": 3.8, "Voronoi_volume_A3": 19.0, "from_the_nearest_Al_site_A": 1.18, "Bader_charge_e": -0.13, "moment_muB": 0.86}, "emptiest_Al_site_before_it_was_emptied": {"neighbours_A": {"Cu": [2.56, 2.56, 2.56, 2.56], "Al": [2.7, 2.85, 2.85, 3.07, 3.07, 3.07, 3.07, 3.19, 3.19, 3.19, 3.19]}, "next_atom_beyond_those_A": 4.24, "Voronoi_volume_A3": 15.6}, "nearest_atom_to_that_site_now_A": 1.52, "Mo_to_that_A": 1.52, "over_the_lowest_form_eV": {"r²SCAN": 0.0}}, {"form": "B", "Mo": {"neighbours_A": {"Al": [2.55, 2.83, 2.89, 2.9, 2.9, 2.9, 3.03, 3.04, 3.38, 3.38], "Cu": [2.7, 2.7, 2.72, 2.73]}, "next_atom_beyond_those_A": 4.04, "Voronoi_volume_A3": 16.3, "from_the_nearest_Al_site_A": 0.27, "Bader_charge_e": -0.53, "moment_muB": 0.0}, "emptiest_Al_site_before_it_was_emptied": {"neighbours_A": {"Cu": [2.56, 2.56, 2.56, 2.56], "Al": [2.7, 2.85, 2.85, 3.07, 3.07, 3.07, 3.07, 3.19, 3.19, 3.19, 3.19]}, "next_atom_beyond_those_A": 4.24, "Voronoi_volume_A3": 15.6}, "nearest_atom_to_that_site_now_A": 2.59, "Mo_to_that_A": 3.01, "over_the_lowest_form_eV": {"r²SCAN": 0.73}}], "main_hops": [{"hop": 1, "between_forms": ["B", "B"], "atoms_that_move_A": [["Mo", 3.18]], "Mo_at_the_top": {"neighbours_A": {"Cu": [2.49, 2.49], "Al": [2.73, 2.73, 2.73, 2.74]}, "next_atom_beyond_those_A": 3.04, "Voronoi_volume_A3": 17.3, "Bader_charge_e": -0.38, "moment_muB": 0.0}, "top_over_its_two_ends_eV": {"r²SCAN": [0.74, 0.74]}, "top_over_the_lowest_form_eV": {"r²SCAN": 1.47}}], "lowest_route_in_any_direction": {"hops_in_a_repeat": 6, "repeat_A": 4.8, "highest_hop": 1, "migration_barrier_eV": {"r²SCAN": 1.47, "PBEsol": 1.31, "RPBE": 1.21}}}], "at_the_boundary": [{"defect": "Mo in place of Al, with one Al vacancy", "searched": {"PET-MAD": {"starts": 696, "forms": 337, "paths": 539}, "r²SCAN": {"forms": 27, "paths": 13, "further_tops_looked_at": 18}}, "forms": [{"form": "A", "Mo": {"height_A": 0.0, "neighbours_A": {"Al": [2.63, 2.64, 2.69, 2.77, 2.77, 2.82, 2.82, 2.86, 2.86, 2.88], "Cu": [2.65, 2.7]}, "next_atom_beyond_those_A": 3.99, "Voronoi_volume_A3": 14.8, "from_the_nearest_Al_site_A": 0.12, "Bader_charge_e": -1.99, "moment_muB": -0.0}, "emptiest_Al_site_before_it_was_emptied": {"height_A": 0.0, "neighbours_A": {"Al": [2.66, 2.66, 2.85, 2.85, 2.99, 3.07, 3.07], "Cu": [2.83, 2.83, 2.83, 2.83]}, "next_atom_beyond_those_A": 3.35, "Voronoi_volume_A3": 17.2}, "nearest_atom_to_that_site_now_A": 1.99, "Mo_to_that_A": 3.2, "over_the_lowest_form_eV": {"r²SCAN": 0.0}}, {"form": "B", "Mo": {"height_A": 0.0, "neighbours_A": {"Al": [2.63, 2.63, 2.69, 2.77, 2.77, 2.83, 2.83, 2.87, 2.88, 2.88], "Cu": [2.63, 2.69]}, "next_atom_beyond_those_A": 3.99, "Voronoi_volume_A3": 14.8, "from_the_nearest_Al_site_A": 0.15, "Bader_charge_e": -1.97, "moment_muB": 0.0}, "emptiest_Al_site_before_it_was_emptied": {"height_A": 0.0, "neighbours_A": {"Al": [2.66, 2.66, 2.85, 2.85, 2.99, 3.07, 3.07], "Cu": [2.83, 2.83, 2.83, 2.83]}, "next_atom_beyond_those_A": 3.35, "Voronoi_volume_A3": 17.2}, "nearest_atom_to_that_site_now_A": 2.04, "Mo_to_that_A": 3.22, "over_the_lowest_form_eV": {"r²SCAN": 0.03}}, {"form": "C", "Mo": {"height_A": 0.0, "neighbours_A": {"Al": [2.61, 2.61, 2.73, 2.76, 2.81, 2.81, 2.82, 2.82, 2.88, 2.88], "Cu": [2.64, 2.66]}, "next_atom_beyond_those_A": 4.0, "Voronoi_volume_A3": 14.5, "from_the_nearest_Al_site_A": 0.06, "moment_muB": 0.0}, "emptiest_Al_site_before_it_was_emptied": {"height_A": 0.0, "neighbours_A": {"Cu": [2.38, 2.38, 2.38, 2.38]}, "next_atom_beyond_those_A": 2.66, "Voronoi_volume_A3": 13.7}, "nearest_atom_to_that_site_now_A": 2.04, "Mo_to_that_A": 3.13, "over_the_lowest_form_eV": {"r²SCAN": 0.07}}, {"form": "D", "Mo": {"height_A": 0.0, "neighbours_A": {"Cu": [2.57, 2.57], "Al": [2.58, 2.68, 2.69, 2.69, 2.81, 2.81, 2.96]}, "next_atom_beyond_those_A": 3.33, "Voronoi_volume_A3": 16.1, "from_the_nearest_Al_site_A": 1.14, "Bader_charge_e": -1.58, "moment_muB": -0.0}, "emptiest_Al_site_before_it_was_emptied": {"height_A": 0.0, "neighbours_A": {"Cu": [2.38, 2.38, 2.38, 2.38]}, "next_atom_beyond_those_A": 2.66, "Voronoi_volume_A3": 13.7}, "nearest_atom_to_that_site_now_A": 1.62, "Mo_to_that_A": 1.62, "host_atoms_well_off_their_sites": 1, "over_the_lowest_form_eV": {"r²SCAN": 0.56}}, {"form": "E", "Mo": {"height_A": 0.19, "neighbours_A": {"Al": [2.63, 2.66, 2.7, 2.77, 2.8, 2.88, 3.02, 3.03, 3.1, 3.27], "Cu": [2.85, 2.96, 3.04, 3.11]}, "next_atom_beyond_those_A": 3.5, "Voronoi_volume_A3": 16.5, "from_the_nearest_Al_site_A": 0.28, "moment_muB": 0.23}, "emptiest_Al_site_before_it_was_emptied": {"height_A": 2.27, "neighbours_A": {"Cu": [2.52, 2.52, 2.54, 2.54], "Al": [2.64, 2.83, 2.83, 2.85, 3.11, 3.13, 3.13, 3.13]}, "next_atom_beyond_those_A": 3.27, "Voronoi_volume_A3": 15.4}, "nearest_atom_to_that_site_now_A": 2.35, "Mo_to_that_A": 3.31, "over_the_lowest_form_eV": {"r²SCAN": 0.78}}, {"form": "F", "Mo": {"height_A": 1.78, "neighbours_A": {"Al": [2.58, 2.66, 2.66, 2.67, 2.75, 2.81, 2.83, 2.99, 3.05, 3.27], "Cu": [2.77, 2.93, 3.14]}, "next_atom_beyond_those_A": 3.89, "Voronoi_volume_A3": 15.6, "from_the_nearest_Al_site_A": 2.34, "Bader_charge_e": -1.8, "moment_muB": 0.0}, "antisites": ["Cu on Al, 2.4 Å from the empty site", "Cu on Al, 2.5 Å from the empty site"], "atoms_between_sites": ["Mo"], "element_of_the_empty_site": "Cu", "emptiest_Al_site_before_it_was_emptied": {"height_A": 3.52, "neighbours_A": {"Cu": [2.52, 2.52, 2.54, 2.54], "Al": [2.71, 2.86, 2.86, 3.06, 3.06, 3.1, 3.1, 3.17, 3.18, 3.19]}, "next_atom_beyond_those_A": 3.53, "Voronoi_volume_A3": 15.6}, "nearest_atom_to_that_site_now_A": 0.36, "Mo_to_that_A": 2.5, "host_atoms_well_off_their_sites": 2, "over_the_lowest_form_eV": {"r²SCAN": 1.06}}, {"form": "G", "Mo": {"height_A": 0.0, "neighbours_A": {"Cu": [2.5, 2.5, 2.5, 2.5], "Al": [2.63, 2.63, 2.79, 2.8, 2.82, 2.82, 2.82, 2.82]}, "next_atom_beyond_those_A": 4.09, "Voronoi_volume_A3": 13.4, "from_the_nearest_Al_site_A": 0.28, "Bader_charge_e": -1.33, "moment_muB": 0.0}, "emptiest_Al_site_before_it_was_emptied": {"height_A": 0.0, "neighbours_A": {"Cu": [2.54, 2.54], "Al": [2.64, 2.64, 2.88, 2.88, 2.88, 2.88, 2.95, 2.95, 3.07, 3.07, 3.07]}, "next_atom_beyond_those_A": 3.99, "Voronoi_volume_A3": 15.5}, "nearest_atom_to_that_site_now_A": 2.32, "Mo_to_that_A": 3.35, "over_the_lowest_form_eV": {"r²SCAN": 1.39}}, {"form": "H", "Mo": {"height_A": 0.01, "neighbours_A": {"Al": [2.56, 2.57, 2.59, 2.63, 2.64], "Cu": [2.58, 2.59, 2.59, 2.61]}, "next_atom_beyond_those_A": 3.19, "Voronoi_volume_A3": 14.2, "from_the_nearest_Al_site_A": 0.54, "Bader_charge_e": -1.82, "moment_muB": 0.0}, "emptiest_Al_site_before_it_was_emptied": {"height_A": 1.51, "neighbours_A": {"Cu": [2.58, 2.58, 2.6, 2.6], "Al": [2.85, 2.88, 2.88, 2.88, 2.88, 3.03, 3.13, 3.13, 3.24, 3.25, 3.27]}, "next_atom_beyond_those_A": 4.25, "Voronoi_volume_A3": 15.9}, "nearest_atom_to_that_site_now_A": 2.62, "Mo_to_that_A": 4.16, "over_the_lowest_form_eV": {"r²SCAN": 1.59}}, {"form": "I", "Mo": {"height_A": 1.31, "neighbours_A": {"Al": [2.51, 2.52, 2.6, 2.64, 2.67, 2.71, 2.81, 2.84], "Cu": [2.72, 2.89, 3.08, 3.11]}, "next_atom_beyond_those_A": 3.39, "Voronoi_volume_A3": 14.6, "from_the_nearest_Al_site_A": 1.5, "moment_muB": 0.0}, "antisites": ["Cu on Al, 4.3 Å from the empty site"], "atoms_between_sites": ["Al", "Al", "Mo"], "element_of_the_empty_site": "Al", "emptiest_Al_site_before_it_was_emptied": {"height_A": 4.22, "neighbours_A": {"Cu": [2.55, 2.55, 2.56, 2.56], "Al": [2.7, 2.86, 2.86, 3.05, 3.05, 3.06, 3.06, 3.13, 3.13, 3.2, 3.23]}, "next_atom_beyond_those_A": 4.2, "Voronoi_volume_A3": 15.4}, "nearest_atom_to_that_site_now_A": 2.58, "Mo_to_that_A": 4.63, "host_atoms_well_off_their_sites": 2, "over_the_lowest_form_eV": {"r²SCAN": 1.92}}], "main_hops": [{"hop": 1, "between_forms": ["D", "E"], "atoms_that_move_A": [["Al", 2.65], ["Mo", 1.32], ["Al", 1.24]], "Mo_at_the_top": {"height_A": 0.13, "neighbours_A": {"Al": [2.64, 2.65, 2.7, 2.79, 2.85, 2.94, 3.12, 3.14, 3.16, 3.32, 3.34], "Cu": [2.91, 2.92, 2.97, 3.02]}, "next_atom_beyond_those_A": 3.7, "Voronoi_volume_A3": 16.7, "moment_muB": 0.62}, "top_over_its_two_ends_eV": {"r²SCAN": [1.16, 0.93]}, "top_over_the_lowest_form_eV": {"r²SCAN": 1.71}}, {"hop": 2, "between_forms": ["G", "H"], "atoms_that_move_A": [["Al", 2.78], ["Mo", 0.82]], "Mo_at_the_top": {"height_A": 0.13, "neighbours_A": {"Cu": [2.47, 2.59, 2.74, 2.74], "Al": [2.51, 2.57, 2.59, 2.61, 2.88, 2.93]}, "next_atom_beyond_those_A": 3.6, "Voronoi_volume_A3": 15.0, "moment_muB": 0.0}, "top_over_its_two_ends_eV": {"r²SCAN": [0.73, 0.53]}, "top_over_the_lowest_form_eV": {"r²SCAN": 2.12}}, {"hop": 3, "between_forms": ["G", "one that isn't listed"], "atoms_that_move_A": [["Al", 2.77]], "Al_at_the_top": {"height_A": 0.97, "neighbours_A": {"Cu": [2.58, 2.82, 3.1], "Al": [2.67, 2.67, 2.82, 2.89, 3.11], "Mo": [2.92]}, "next_atom_beyond_those_A": 3.38, "Voronoi_volume_A3": 19.6, "moment_muB": 0.0}, "top_over_the_lowest_form_eV": {"r²SCAN": 2.14}}, {"hop": 4, "between_forms": ["F", "I"], "atoms_that_move_A": [["Cu", 2.67], ["Al", 2.36], ["Mo", 2.3], ["Cu", 1.04], ["Al", 0.88], ["Al", 0.88], ["Al", 0.87]], "Mo_at_the_top": {"height_A": 1.55, "neighbours_A": {"Al": [2.51, 2.51, 2.52, 2.69, 2.87, 3.0, 3.08], "Cu": [2.54, 2.66]}, "next_atom_beyond_those_A": 3.14, "Voronoi_volume_A3": 15.6, "moment_muB": 0.0}, "top_over_its_two_ends_eV": {"r²SCAN": [1.8, 0.94]}, "top_over_the_lowest_form_eV": {"r²SCAN": 2.87}}], "lowest_route_along_[001]": {"hops_in_a_repeat": 8, "repeat_A": {"[001]": 4.8, "[1-30]": 0.0}, "highest_hop": 3, "migration_barrier_eV": {"r²SCAN": 2.14, "PBEsol": 1.96, "RPBE": 1.77}}, "lowest_route_along_[1-30]": {"hops_in_a_repeat": 18, "repeat_A": {"[001]": 2.4, "[1-30]": 9.49}, "highest_hop": 4, "migration_barrier_eV": {"r²SCAN": 2.87, "PBEsol": 2.78, "RPBE": 2.44}}}], "result": {"in the perfect crystal": {"migration_barrier_eV": {"r²SCAN": 1.47, "PBEsol": 1.31, "RPBE": 1.21}}, "along [001]": {"migration_barrier_eV": {"r²SCAN": 2.14, "PBEsol": 1.96, "RPBE": 1.77}}, "along [1-30]": {"migration_barrier_eV": {"r²SCAN": 2.87, "PBEsol": 2.78, "RPBE": 2.44}}, "segregation_energy_eV_negative_if_bound": {"r²SCAN": -0.95, "PBEsol": -0.98, "RPBE": -0.96}, "easiest_top_over_the_lowest_state_in_the_perfect_crystal_eV": {"r²SCAN": 1.19, "PBEsol": 0.98, "RPBE": 0.81}, "easiest_direction_less_the_perfect_crystal_eV": {"r²SCAN": 0.67, "PBEsol": 0.65, "RPBE": 0.56}, "agreement": "The methods agree on the sign. In r²SCAN, PBEsol and RPBE the migration barrier is higher along the boundary. They span 0.11 eV, or 16% of the largest.", "with_the_segregation_energy_counted": {"about": "That difference plus the segregation energy is the change in the activation energy of the flux that this defect carries, while it's dilute and in equilibrium with the perfect crystal. A strongly bound one soon fills its sites, and then gains less. Another defect may carry more.", "easiest_direction_less_the_perfect_crystal_eV": {"r²SCAN": -0.28, "PBEsol": -0.32, "RPBE": -0.4}, "agreement": "The methods agree on the sign. In r²SCAN, PBEsol and RPBE that flux has a lower activation energy along the boundary. They span 0.12 eV, or 30% of the largest."}, "log10_rates": {"about": "The common logarithm of (kT/h) exp(−E/kT), per second, with that migration barrier as E. The prefactor is assumed, and entropies and correlation are left out, so it may be off by a few powers of ten. It's for a defect that is already there.", "at_100_C": {"easiest direction": {"r²SCAN": -16.0, "PBEsol": -13.6, "RPBE": -11.0, "spread": 5.0}, "perfect crystal": {"r²SCAN": -7.0, "PBEsol": -4.8, "RPBE": -3.5, "spread": 3.5}}, "at_400_C": {"easiest direction": {"r²SCAN": -2.9, "PBEsol": -1.5, "RPBE": -0.1, "spread": 2.8}, "perfect crystal": {"r²SCAN": 2.1, "PBEsol": 3.3, "RPBE": 4.1, "spread": 2.0}}}}, "structures": {"of": "Mo in place of Al, with one Al vacancy, at the boundary, relaxed in r²SCAN", "cell_A": [[9.5995, 0.0, 0.0], [-2.3999, 9.4891, 0.0], [0.0, 0.0, 26.7024]], "boundary_at_z_A": 13.35, "symbols": "Cu Cu Cu Cu Cu Cu Cu Cu Cu Cu Cu Cu Al Al Al Al Al Al Al Al Al Al Al Al Al Al Al Al Cu Cu Cu Cu Cu Cu Cu Cu Cu Cu Cu Cu Cu Cu Cu Cu Cu Cu Cu Cu Cu Cu Cu Cu Cu Cu Cu Cu Cu Cu Cu Cu Cu Cu Cu Cu Cu Cu Cu Cu Cu Cu Cu Cu Al Al Al Al Al Al Al Al Al Al Al Al Al Al Al Al Al Al Al Al Al Al Al Al Al Al Al Al Al Al Al Al Al Al Al Al Al Al Al Al Al Al Al Al Al Al Al Al Al Al Al Al Al Al Al Al Al Al Al Al Al Al Al Al Al Al Al Al Al Al Al Al Al Al Al Al Al Al Al Al Al Al Al Al Al Al Al Al Al Al Al Al Al Al Mo", "lowest_form_A": [[1.2, 1.06, 0.0], [3.6, 1.06, 0.0], [5.97, 4.74, 1.99], [3.63, 4.74, 1.99], [3.63, 4.74, 24.72], [5.97, 4.74, 24.72], [6.0, 1.06, 0.0], [8.4, 1.06, 0.0], [10.77, 4.74, 1.99], [8.43, 4.74, 1.99], [8.43, 4.74, 24.72], [10.77, 4.74, 24.72], [4.8, 6.38, 0.0], [4.8, 3.39, 0.0], [2.4, 5.23, 0.0], [2.4, 8.3, 0.0], [4.8, 8.8, 1.51], [2.4, 2.55, 1.64], [2.4, 2.55, 25.06], [4.8, 8.8, 25.19], [9.6, 6.38, 0.0], [9.6, 3.39, 0.0], [7.2, 5.23, 0.0], [7.2, 8.3, 0.0], [9.6, 8.8, 1.51], [7.2, 2.55, 1.64], [7.2, 2.55, 25.06], [9.6, 8.8, 25.19], [6.0, 8.56, 3.79], [3.6, 8.56, 3.79], [1.19, 2.83, 5.74], [3.6, 2.83, 5.73], [3.58, 6.65, 7.64], [5.98, 6.65, 7.65], [3.58, 0.9, 9.52], [1.21, 0.88, 9.6], [3.55, 4.74, 11.3], [1.18, 4.69, 11.33], [6.02, 8.36, 13.35], [3.61, 8.21, 13.35], [1.18, 4.69, 15.37], [3.54, 4.74, 15.4], [1.21, 0.89, 17.1], [3.58, 0.9, 17.18], [5.98, 6.65, 19.06], [3.58, 6.66, 19.07], [3.59, 2.83, 20.97], [1.19, 2.83, 20.96], [3.6, 8.56, 22.91], [6.0, 8.56, 22.91], [10.79, 8.56, 3.8], [8.4, 8.56, 3.8], [6.0, 2.83, 5.74], [8.39, 2.83, 5.75], [8.38, 6.64, 7.66], [10.78, 6.64, 7.64], [8.39, 0.9, 9.59], [6.0, 0.92, 9.52], [8.33, 4.63, 11.48], [5.95, 4.68, 11.47], [10.82, 8.24, 13.35], [8.42, 8.38, 13.35], [5.95, 4.68, 15.23], [8.33, 4.63, 15.22], [6.0, 0.92, 17.19], [8.38, 0.9, 17.12], [10.78, 6.64, 19.07], [8.37, 6.65, 19.05], [8.39, 2.83, 20.96], [6.0, 2.84, 20.96], [8.4, 8.56, 22.9], [10.79, 8.56, 22.91], [4.8, 0.73, 2.25], [2.4, 6.95, 2.28], [4.8, 3.12, 3.52], [4.8, 6.3, 3.62], [2.4, 1.3, 4.08], [2.4, 4.5, 4.22], [2.39, 6.93, 5.39], [4.8, 0.6, 5.46], [4.79, 5.08, 6.02], [4.8, 8.28, 6.06], [2.39, 1.19, 7.29], [2.39, 4.4, 7.35], [2.39, 8.87, 7.89], [4.79, 2.55, 7.98], [4.78, 4.98, 9.16], [4.77, 8.18, 9.29], [2.4, 3.16, 9.72], [2.36, 6.39, 9.87], [4.78, 2.45, 11.08], [2.41, 8.79, 11.14], [4.82, 6.86, 11.7], [2.51, 0.7, 11.92], [2.39, 5.88, 13.35], [4.28, 3.73, 13.35], [2.51, 0.7, 14.78], [4.81, 6.86, 15.01], [2.4, 8.8, 15.57], [4.77, 2.45, 15.62], [2.36, 6.39, 16.83], [2.4, 3.16, 16.98], [4.77, 8.18, 17.42], [4.78, 4.98, 17.54], [4.79, 2.54, 18.73], [2.38, 8.87, 18.82], [2.38, 4.4, 19.35], [2.38, 1.19, 19.41], [4.79, 8.28, 20.65], [4.78, 5.08, 20.69], [4.8, 0.6, 21.24], [2.39, 6.94, 21.31], [2.4, 4.5, 22.48], [2.39, 1.3, 22.62], [4.8, 6.3, 23.08], [4.8, 3.12, 23.18], [2.4, 6.95, 24.43], [4.8, 0.73, 24.45], [9.6, 0.73, 2.25], [7.2, 6.95, 2.28], [9.6, 3.12, 3.53], [9.6, 6.3, 3.63], [7.2, 1.3, 4.08], [7.2, 4.5, 4.22], [7.19, 6.93, 5.4], [9.59, 0.59, 5.48], [9.58, 5.08, 6.02], [9.58, 8.27, 6.06], [7.2, 1.18, 7.29], [7.18, 4.4, 7.38], [7.2, 8.88, 7.91], [9.6, 2.52, 7.98], [9.55, 4.96, 9.16], [9.6, 8.15, 9.32], [7.16, 3.18, 9.76], [7.17, 6.3, 9.9], [9.59, 2.48, 11.05], [7.22, 8.71, 11.11], [9.56, 6.82, 11.74], [7.18, 0.6, 11.86], [6.99, 3.11, 13.35], [7.16, 6.03, 13.35], [9.78, 3.85, 13.35], [9.61, 1.08, 13.35], [7.18, 0.6, 14.85], [9.55, 6.82, 14.97], [7.22, 8.71, 15.59], [9.58, 2.49, 15.66], [7.17, 6.3, 16.81], [7.15, 3.18, 16.94], [9.6, 8.15, 17.39], [9.55, 4.97, 17.54], [9.59, 2.52, 18.72], [7.19, 8.88, 18.8], [7.18, 4.4, 19.32], [7.2, 1.18, 19.42], [9.59, 8.27, 20.64], [9.58, 5.08, 20.68], [9.59, 0.59, 21.22], [7.18, 6.93, 21.31], [7.2, 4.5, 22.48], [7.2, 1.3, 22.62], [9.6, 6.3, 23.07], [9.59, 3.12, 23.18], [7.2, 6.95, 24.42], [9.6, 0.73, 24.45], [4.9, 1.12, 13.35]], "top_of_the_easiest_route_A": [[1.2, 1.06, 0.0], [3.6, 1.06, 0.0], [5.97, 4.74, 1.99], [3.63, 4.74, 1.99], [3.63, 4.74, 24.72], [5.97, 4.74, 24.72], [6.0, 1.06, 0.0], [8.4, 1.06, 0.0], [10.77, 4.74, 1.99], [8.43, 4.74, 1.99], [8.43, 4.74, 24.72], [10.77, 4.74, 24.72], [4.8, 6.38, 0.0], [4.8, 3.39, 0.0], [2.4, 5.23, 0.0], [2.4, 8.3, 0.0], [4.8, 8.8, 1.51], [2.4, 2.55, 1.64], [2.4, 2.55, 25.06], [4.8, 8.8, 25.19], [9.6, 6.38, 0.0], [9.6, 3.39, 0.0], [7.2, 5.23, 0.0], [7.2, 8.3, 0.0], [9.6, 8.8, 1.51], [7.2, 2.55, 1.64], [7.2, 2.55, 25.06], [9.6, 8.8, 25.19], [6.0, 8.57, 3.78], [3.61, 8.58, 3.79], [1.22, 2.84, 5.72], [3.61, 2.84, 5.76], [3.6, 6.7, 7.58], [6.0, 6.7, 7.6], [3.63, 0.94, 9.63], [1.26, 0.94, 9.56], [3.59, 4.88, 11.16], [1.25, 4.71, 11.39], [6.06, 8.42, 13.35], [3.64, 8.41, 13.34], [1.08, 4.74, 15.42], [3.47, 4.73, 15.44], [1.14, 0.88, 17.19], [3.56, 0.92, 17.14], [5.92, 6.63, 19.08], [3.53, 6.65, 19.1], [3.56, 2.81, 20.97], [1.17, 2.82, 20.98], [3.59, 8.55, 22.91], [5.98, 8.56, 22.92], [10.8, 8.57, 3.79], [8.41, 8.57, 3.79], [6.01, 2.84, 5.75], [8.41, 2.85, 5.74], [8.4, 6.69, 7.62], [10.8, 6.68, 7.6], [8.45, 0.93, 9.55], [6.06, 0.93, 9.58], [8.39, 4.74, 11.34], [6.02, 4.75, 11.37], [10.87, 8.36, 13.37], [8.45, 8.36, 13.33], [5.88, 4.66, 15.25], [8.25, 4.7, 15.32], [5.95, 0.92, 17.07], [8.34, 0.88, 17.16], [10.72, 6.64, 19.1], [8.32, 6.64, 19.08], [8.36, 2.81, 20.96], [5.96, 2.82, 20.96], [8.39, 8.55, 22.92], [10.78, 8.56, 22.91], [4.8, 0.74, 2.25], [2.41, 6.95, 2.27], [4.81, 3.12, 3.53], [4.81, 6.31, 3.61], [2.42, 1.32, 4.08], [2.41, 4.5, 4.22], [2.4, 6.95, 5.36], [4.81, 0.6, 5.47], [4.8, 5.1, 6.0], [4.81, 8.32, 6.04], [2.44, 1.21, 7.32], [2.39, 4.44, 7.34], [2.41, 8.92, 7.92], [4.82, 2.54, 8.0], [4.83, 5.03, 9.06], [4.83, 8.19, 9.28], [2.41, 3.18, 9.72], [2.37, 6.46, 9.79], [4.94, 2.55, 11.02], [2.42, 8.8, 11.17], [4.86, 6.93, 11.74], [3.09, 1.18, 12.38], [2.15, 2.88, 14.22], [2.43, 5.95, 13.35], [2.39, 0.29, 15.04], [4.78, 6.85, 14.91], [2.47, 8.71, 15.57], [4.74, 2.35, 15.39], [2.31, 6.37, 16.9], [2.31, 3.16, 17.08], [4.73, 8.14, 17.39], [4.71, 4.98, 17.57], [4.76, 2.52, 18.72], [2.35, 8.88, 18.79], [2.34, 4.43, 19.42], [2.36, 1.18, 19.42], [4.76, 8.28, 20.65], [4.75, 5.07, 20.7], [4.78, 0.58, 21.22], [2.36, 6.92, 21.33], [2.39, 4.48, 22.49], [2.38, 1.3, 22.63], [4.79, 6.3, 23.08], [4.78, 3.11, 23.18], [2.39, 6.95, 24.43], [4.8, 0.73, 24.46], [9.61, 0.74, 2.24], [7.2, 6.95, 2.27], [9.6, 3.12, 3.52], [9.6, 6.31, 3.62], [7.21, 1.32, 4.08], [7.21, 4.5, 4.22], [7.21, 6.95, 5.38], [9.61, 0.62, 5.45], [9.6, 5.1, 6.0], [9.61, 8.31, 6.05], [7.23, 1.22, 7.31], [7.21, 4.44, 7.34], [7.23, 8.93, 7.87], [9.64, 2.57, 7.97], [9.62, 5.03, 9.13], [9.62, 8.2, 9.3], [7.27, 3.21, 9.7], [7.19, 6.37, 9.84], [9.63, 2.51, 11.07], [7.3, 8.79, 11.1], [9.66, 6.89, 11.73], [7.26, 0.64, 11.85], [6.86, 3.12, 13.35], [7.14, 6.03, 13.35], [9.49, 4.09, 13.35], [9.74, 1.13, 13.36], [7.22, 0.66, 14.81], [9.56, 6.88, 14.99], [7.14, 8.7, 15.63], [9.46, 2.5, 15.69], [7.07, 6.31, 16.83], [7.06, 3.18, 16.96], [9.54, 8.15, 17.45], [9.47, 4.97, 17.6], [9.55, 2.52, 18.74], [7.12, 8.87, 18.84], [7.14, 4.39, 19.35], [7.14, 1.18, 19.39], [9.56, 8.27, 20.66], [9.53, 5.06, 20.7], [9.57, 0.58, 21.25], [7.15, 6.92, 21.32], [7.18, 4.48, 22.49], [7.17, 1.3, 22.62], [9.59, 6.3, 23.08], [9.58, 3.11, 23.19], [7.19, 6.94, 24.43], [9.6, 0.73, 24.46], [4.31, 3.7, 13.22]]}, "notes_on_the_results": {"doubts": ["For Mo in place of Al, with one Al vacancy, at the boundary: its route along [1-30] passes a form with an atom on another element's site, and such routes weren't sought systematically.", "For Mo in place of Al, with one Al vacancy, at the boundary: its highest hop along [1-30] moves 7 atoms at once, by 11.0 Å in all, in a cell only 9.6 Å wide, so its barrier may depend on that width."]}, "run_times": ["search for forms and paths on the learned potential PET-MAD (167 atoms): 10,706 s on 16 vCPUs (AMD EPYC 9755).", "r²SCAN relaxations of forms, paths and saddles in the DFT code, 17 runs (167 atoms): 15 to 150 s each on one H100.", "force constants on the learned potential PET-MAD, from which DFT's optimiser starts, 15 runs (167 atoms): 63 to 285 s each on 8 vCPUs (AMD EPYC 9755).", "search for forms and paths on the learned potential PET-MAD, 11 runs (95 to 167 atoms): 3 to 913 s each on 8 vCPUs (AMD EPYC, AMD EPYC 9755, Intel Xeon).", "r²SCAN single point, with a search for lower electronic states, in the DFT code, 17 runs (95 to 168 atoms): 19 to 41 s each on one H100.", "PBEsol stresses of the perfect crystal, for its lattice, in the DFT code (6 atoms): 51 s on 16 vCPUs (AMD EPYC).", "PBEsol single point, with a search for lower electronic states, in the DFT code, 8 runs (95 to 168 atoms): 14 to 38 s each on one H100.", "RPBE stresses of the perfect crystal, for its lattice, in the DFT code (6 atoms): 49 s on 16 vCPUs (AMD EPYC).", "RPBE single point, with a search for lower electronic states, in the DFT code, 8 runs (95 to 168 atoms): 15 to 28 s each on one H100.", "r²SCAN relaxations of forms, paths and saddles in the DFT code, 3 runs (95 atoms): 348 to 2,107 s each on 8 vCPUs (AMD EPYC 9755).", "r²SCAN single point, with a search for lower electronic states, in the DFT code (96 atoms): 247 s on 8 vCPUs (AMD EPYC).", "PBEsol single point, with a search for lower electronic states, in the DFT code (96 atoms): 120 s on 8 vCPUs (AMD EPYC).", "RPBE single point, with a search for lower electronic states, in the DFT code (96 atoms): 129 s on 8 vCPUs (AMD EPYC)."]}